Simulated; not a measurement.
{"formula": "FeV2S4", "space_group": "C2/m", "property": "magnetic moments under pressure", "method": {"name": "r²SCAN, from cells of slightly less and more volume with the shape and atoms relaxed, at 0 K", "program": "dft", "known_error": "In our tests of r²SCAN on three strongly magnetic metals, the net moment's fall with pressure was within 12% of the measured one in two of them, but three times too small in YFe₂, and in 29 crystals whose d ln m/d ln V was 1 or more, another meta-GGA found no magnetic order in half, and typically differed by a factor of two in the rest."}, "notes": ["The remaining notes are on the crystal's structure and ground state.", "r²SCAN can give a metal moments that are too large, or that the real one lacks, and can choose the wrong order."], "caution": "Some of these results are doubtful; see the notes after them.", "values": {"log_moment_slope_with_log_volume": 0.5, "hydrostatic_bulk_modulus_GPa": 79.6}, "structure": {"cell": {"a": 12.675, "b": 3.466, "c": 5.897, "beta": 115.96}, "sites": [["Fe", "2a", 0, 0, 0], ["V", "4i", 0.2594, 0, 0.2923], ["S", "4i", 0.119, 0, 0.454], ["S", "4i", 0.3621, 0, 0.0195]], "relaxed_in": "r²SCAN", "starting_structure": "a calculated one from the Materials Project"}, "ground_state": {"method": "r²SCAN", "program": "dft", "energy_above_hull_meV_per_atom": 22, "magnetic_order": "ferrimagnetic"}, "notes_on_the_results": {"notes": ["With 2% less and more volume (steps of 0.02 in ln V), and the shape and atoms relaxed, in the same magnetic order, the pressure changes by +1.65 and −1.53 GPa, which is a bulk modulus of 79.6 GPa. Each 1% of volume changes a by 0.42%, b by 0.31% and c by 0.28%, and the angles too.", "The integral of the spin density's size, which is 1.14 μB per atom, changes by −1.05% when squeezed and by +0.97% when stretched, so d ln m/d ln V is 0.50.", "Its elastic constants didn't settle whether the structure is mechanically stable, and these results are for it with its symmetry kept.", "The remaining notes are on the crystal's structure and ground state.", "The ground state's bands, in r²SCAN, touch or overlap only slightly, and that functional can close a real gap."]}, "run_times": {"this_property": ["r²SCAN relaxation in a fixed cell, 7 runs (7 atoms, 972 k-points, spin-polarised): from 20 s (1 step) to 44 s (4 steps) on 16 vCPUs (AMD EPYC), summing to 3.7 min."]}}